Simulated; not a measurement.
{"formula": "Ag2Ga2Sn", "space_group": "C2/m", "property": "Bader charges", "method": {"name": "r²SCAN, with Bader's analysis of the density", "program": "our DFT code", "known_error": "In our tests on over 100 crystals, our DFT code's and VASP's mean charges of an element differed by 0.01 e in the median, and by about 0.3 e at most, in perchlorates, where our DFT code's match a calculation with all the electrons."}, "notes": ["A Bader charge is not an oxidation state: in a salt it's usually smaller, and in an alloy it also counts how the atoms share the space.", "Our own script averages the atoms' charges, and gives any maximum of the density on a bond between two like atoms of a non-metal or metalloid to those atoms.", "Electrons between the atoms, as in an electride, count as an atom's unless the density has a maximum there.", "The values leave out spin–orbit coupling.", "The remaining notes are on the crystal's structure and ground state.", "r²SCAN puts grey tin, the reference for Sn, about 0.1 eV per atom too far below white tin, the metal (against the real difference in Mehl et al., arXiv:2010.07168). So a metal's formation energy can be about 0.1 eV too high for each Sn atom, as our fit to measured intermetallics also finds, with a wide scatter. That changes its energy above the hull only where elemental Sn is a competing phase."], "values": {"mean_charges_e": {"Ag": -0.2, "Ga": 0.12, "Sn": 0.18}, "mean_basin_volumes_Å3": {"Ag": 19.9, "Ga": 17.2, "Sn": 23.3}}, "structure": {"cell": {"a": 8.775, "b": 4.035, "c": 6.565, "beta": 122.96}, "sites": [["Ag", "4i", 0.1806, 0, 0.7556], ["Ga", "4i", 0.4013, 0, 0.5965], ["Sn", "2a", 0, 0, 0]], "relaxed_in": "r²SCAN", "starting_structure": "a calculated one from the Alexandria database"}, "ground_state": {"method": "r²SCAN", "program": "our DFT code", "energy_above_hull_meV_per_atom": 129, "magnetic_order": "none"}, "run_times": {"this_property": ["Our DFT code, r²SCAN single point with Bader charges (5 atoms, 960 k-points): 28 s on 4 vCPUs (Intel Xeon)."]}}